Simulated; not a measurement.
{"formula": "Ba8AgBi5", "space_group": "I-4", "property": "surface energy and band edges", "of": {"face": "(1 0 1)", "terminations": ["Ba, with Bi at 0.09 Å beneath it as cut", "Bi, with Ba at 0.71 Å and Ag at 0.89 Å beneath it as cut"]}, "method": {"name": "r²SCAN+rVV10 on a slab", "program": "dft"}, "notes": ["The slab's two sides differ, so its energy and stress are their means, and any pair of numbers is in the order of the terminations.", "The slab is bare and stoichiometric. A learned potential (PET-OMat) chose its cut.", "The values leave out spin–orbit coupling.", "The remaining notes are on the crystal's structure and ground state.", "The ground state's two gaps alone don't show whether spin–orbit coupling has inverted the bands.", "With spin–orbit coupling a gap in r²SCAN+rVV10 is usually too narrow, unless the bands are inverted, so it needn't be nearer the real one than the gap without."], "caution": "Some of these results are doubtful; see the notes after them.", "values": {"mean_surface_energy_J_per_m2": null, "ionisation_energy_eV": null, "electron_affinity_eV": null}, "structure": {"cell": {"a": 10.583, "c": 10.557}, "sites": [["Ba", "8g", 0.0741, 0.1823, 0.312], ["Ba", "8g", 0.0751, 0.3301, 0.9492], ["Ag", "2a", 0, 0, 0], ["Bi", "2c", 0, 0.5, 0.25], ["Bi", "8g", 0.1294, 0.2515, 0.6296]], "relaxed_in": "r²SCAN+rVV10", "starting_structure": "a calculated one from the Alexandria database", "slab": {"atoms": 42, "thickness_A": 22.4, "surface_cell": {"a": 9.16, "b": 9.16, "gamma": 109.4}}}, "ground_state": {"method": "r²SCAN+rVV10", "program": "dft", "energy_above_hull_meV_per_atom": 1, "magnetic_order": "none"}, "notes_on_the_results": {"notes": ["As cut, the slab has an electric field inside, from a polar cut or from charge that passes between its sides, and it wasn't relaxed. Another termination of this face needn't have one. Such a field tilts a slab's levels, and makes its energy depend on its thickness. So its figures are unreliable, and none is given as a value.", "The cut breaks 11.4 Ba–Bi (3.48 to 3.85 Å) and 3.8 Ba–Ag (3.62 to 3.90 Å) bonds per nm², besides 5.1 Ba–Ba (3.99 to 4.14 Å) contacts, for the two new faces together.", "The remaining notes are on the crystal's structure and ground state.", "At its size, the gap in r²SCAN+rVV10 is typically 20 to 40% too narrow, by our tests, and can be under half the real one."], "on_the_method": {"known_error": "None applies, since it gives no value."}}, "run_times": {"this_property": ["The learned potential PET-OMat, first guess at the structure, which DFT may not use (14 atoms): 10 s on 4 vCPUs (AMD EPYC).", "The learned potential PET-OMat, screening and relaxations of candidate slabs, 4 runs (at most 128 atoms): from 70 s (1 face) to 7.3 min (12 faces) on 16 vCPUs, summing to 11 min.", "r²SCAN+rVV10 single point, 32 runs: from 16 s (28 atoms, 4 k-points, cell with vacuum) to 4.3 min (42 atoms, 36 k-points, cell with vacuum) on 16 vCPUs, summing to 45 min.", "r²SCAN+rVV10 single point, 2 runs (14 atoms, 63 k-points): 2.0 to 2.3 min each on 4 vCPUs (Intel Xeon).", "r²SCAN+rVV10 relaxation in a fixed cell, 8 runs (cell with vacuum): from 42 s (28 atoms, 9 k-points, 6 steps) to 5.4 min (84 atoms, 6 k-points, 6 steps) on 16 vCPUs, summing to 22 min.", "r²SCAN+rVV10 single point with band energies, 4 runs (cell with vacuum): from 80 s (42 atoms, 9 k-points, bands at 14 k-points) to 9.0 min (84 atoms, 6 k-points, bands at 10 k-points) on 16 vCPUs, summing to 20 min.", "r²SCAN+rVV10 single point with band energies, 2 runs (14 atoms, bands at 1 k-point): 23 s (32 k-points) and 34 s (3×3×3 k-mesh) on 4 vCPUs (Intel Xeon).", "HSE06 single point with band energies (14 atoms, 3×3×3 k-mesh, bands at 5 k-points): 34 s on 16 vCPUs (AMD EPYC).", "HSE06 single point, 4 runs (cell with vacuum): from 76 s (28 atoms, 4 k-points) to 6.8 min (56 atoms, 2 k-points) on 16 vCPUs, summing to 13 min.", "Together these used 30 vCPU-hours.", "These runs were for 9 cuts of its faces together."]}}